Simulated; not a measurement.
{"series": "H in place of O, in a stack of amorphous HfO₂ between TiN(001) electrodes, by its depth", "what_changes": "its depth", "about": "These values are gathered from the members' own records, and the series may have further members that aren't given here. A pair of members is compared in the methods that have both. The methods disagree on it if two put it in opposite orders, each by more than any stated margin, and it's otherwise too close to tell if one is within that margin. Signs are counted likewise. A percentage is null where the mean size is within the margin. Agreement between methods doesn't show that they're right.", "quantities": [{"quantity": "the formation energy at the electrode's Fermi level, with atoms from their elements, in eV", "methods_and_checks": ["Plane-wave PAW DFT, with waves that fade out about a cutoff of 510 eV and end at 561, a shifted 2×2×1 k-mesh and 0.2 eV of Gaussian smearing, extrapolated to none. The meta-GGA r²SCAN relaxed all the atoms, and so did the screened hybrid HSE06 for a defect that was put over 3.5 Å into the oxide. The other values, with the meta-GGA LAK's and the GGA PBEsol's, are single points on r²SCAN's structures. Each functional's last run had a search for lower electronic states, and a free spin unless a note says otherwise. A hybrid gives the oxide the widest gap of these, and is the least suited to the metal. Against 10 measured barriers for electrons, in stacks with stoichiometric interfaces, HSE06 was 1.34 eV off on average (42% of their size), mostly too low. That failed our check, as it did no better between like cases than predicting no change. Against 8 measured barriers for electrons, in stacks with oxidised interfaces, HSE06 was 0.80 eV off on average (25% of their size), mostly too low. That failed our check, as it did no better between like cases than predicting no change. A defect's shift of the barrier had the measured sign in 9 of 9 cases in HSE06, as a median over sites, though 7 of those medians were under 0.1 eV. No formation energy or size of a shift was checked. The members also differ in their sites' own bonding. The cell is neutral, so any charge on the defect comes from the electrodes, whose Fermi level sets it. Every value is for this cell's 8.6 × 10¹³ defects per cm², with no correction to a lone defect. Inside the oxide that density favours smaller charges, lowers a positive defect's levels and raises a negative one's. No value has vibrations or temperature. "], "members": [{"member": "1.8 Å from the electrode's outer plane at interface 1, where O150 had two Hf and one Ti", "HSE06": 4.93, "LAK": 5.19, "r²SCAN": 5.14, "PBEsol": 4.72}, {"member": "8.3 Å from the electrode's outer plane at interface 1, in the amorphous HfO₂, where O250 had three Hf", "note": "Its charge state is +1 in HSE06, LAK and r²SCAN. In HSE06 and r²SCAN the bonding also changed over 5 Å from the defect (O145–Hf190 and Hf156–O179), which is particular to this model, and the bands' shifts include that dipole.", "HSE06": 5.24, "LAK": 5.45, "r²SCAN": 5.4}], "agreement": {"margin": 0.05, "all methods": {"on_each_member's_sign": {"agree": 2, "disagree": 0}, "on_each_pair's_order": {"agree": 1, "disagree": 0}}, "LAK against HSE06": {"on_each_member's_sign": {"agree": 2, "disagree": 0}, "on_each_pair's_order": {"agree": 1, "disagree": 0}, "mean_difference": 0.235, "mean_absolute_difference_as_percent_of_the_mean_size": 4.6, "mean_absolute_difference_in_changes_between_members_as_percent_of_their_mean_size": 16.1}, "r²SCAN against HSE06": {"on_each_member's_sign": {"agree": 2, "disagree": 0}, "on_each_pair's_order": {"agree": 1, "disagree": 0}, "mean_difference": 0.185, "mean_absolute_difference_as_percent_of_the_mean_size": 3.6, "mean_absolute_difference_in_changes_between_members_as_percent_of_their_mean_size": 16.1}}}]}